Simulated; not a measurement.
{"formula": "La5AgTi2O7S5", "space_group": "Pnma", "property": "refractive index and optical absorption", "method": {"name": "r²SCAN by independent particles, moved to HSE06's gap, without excitons, local fields, phonons or spin–orbit coupling", "program": "dft", "known_error": "In our tests on 54 crystals with direct gaps over 1.2 eV, it missed the refractive index measured below the gap by 3% on average, while Abbe numbers were about a quarter too high, and absorption near the edge was often only half the measured."}, "notes": ["r²SCAN misplaces the f levels of La, so the transitions from or to them are unreliable.", "The onsets share the error of HSE06's gap. In our tests on 25 oxides of early transition metals to which it gave 2 to 4 eV, HSE06 missed the measured gap, mostly an edge of absorption, by 0.4 eV on average, and was usually too wide.", "The remaining notes are on the crystal's structure and ground state.", "r²SCAN puts Cu's and Ag's filled d levels too high, so such a compound's gap is typically 0.8 to 1.5 eV too narrow, and can close."], "structure": {"cell": {"a": 19.598, "b": 3.969, "c": 18.456}, "sites": [["Ag", "4c", 0.137, 0.25, 0.1528], ["La", "4c", 0.0399, 0.25, 0.8039], ["La", "4c", 0.1822, 0.25, 0.4705], ["La", "4c", 0.309, 0.25, 0.2147], ["La", "4c", 0.3934, 0.25, 0.4978], ["La", "4c", 0.4884, 0.25, 0.1229], ["Ti", "4c", 0.1968, 0.25, 0.886], ["Ti", "4c", 0.3773, 0.25, 0.8314], ["O", "4c", 0.107, 0.25, 0.9229], ["O", "4c", 0.1192, 0.25, 0.3463], ["O", "4c", 0.1708, 0.25, 0.7921], ["O", "4c", 0.2946, 0.25, 0.8936], ["O", "4c", 0.3001, 0.25, 0.401], ["O", "4c", 0.4287, 0.25, 0.2463], ["O", "4c", 0.4691, 0.25, 0.8061], ["S", "4c", 0.0254, 0.25, 0.0894], ["S", "4c", 0.129, 0.25, 0.62], ["S", "4c", 0.2199, 0.25, 0.0415], ["S", "4c", 0.3167, 0.25, 0.7211], ["S", "4c", 0.432, 0.25, 0.9669]], "relaxed_in": "r²SCAN", "starting_structure": "a measured one from the Crystallography Open Database"}, "values": {"refractive_index_at_long_wavelengths": 2.4, "electronic_permittivity": 5.76, "refractive_index_at_589_nm": 2.54, "refractive_index_at_589_nm_by_polarisation": {"along a": 2.51, "along b": 2.52, "along c": 2.57}, "birefringence_at_long_wavelengths": 0.028, "birefringence_at_589_nm": 0.063, "abbe_number": null, "onset_of_direct_absorption_at_1_per_μm_eV": 2.86, "onset_above_band_gap_eV": 0.15, "onset_of_direct_absorption_at_10_per_μm_eV": 3.41, "direct_absorption_at_589_nm_per_μm": 0, "efficiency_of_an_ideal_solar_cell_0.5_μm_thick_by_direct_absorption_percent": 6.0}, "ground_state": {"method": "r²SCAN", "program": "dft", "energy_above_hull_meV_per_atom": 0, "magnetic_order": "none"}, "notes_on_the_results": {"notes": ["Every transition is moved up by 0.85 eV, which makes the least direct gap 2.74 eV, as in HSE06. The band gap in HSE06 is 2.71 eV, and without phonons nothing is absorbed between the two.", "The transition across r²SCAN's least direct gap, at Γ, is forbidden or nearly so: its Kane energy 2|p|²/m is under 0.01 eV. The first transition at that point whose mean Kane energy is 1 eV or more lies 1.27 eV higher.", "The polarisations' onsets lie close together: their spread, from where one reaches 1 per μm to where all do, is 0.04 eV.", "Up to 10 eV, the mean ε₂, smoothed by 0.1 eV, has peaks of 7.0 at 5.8 eV and 6.7 at 8.4 eV.", "The mean index rises by 0.1376 from 656 to 486 nm, for an Abbe number of 11.2, which doesn't count, since the crystal absorbs at or near those wavelengths.", "Sunlight (AM1.5G) offers 3.9 mA/cm² above the band gap of 2.71 eV, of which a film 500 nm thick on a mirror, with no reflection at its front, absorbs 2.7. With only the radiative loss of a perfect absorber with that gap, a film's efficiency would be 6.0%."]}, "run_times": {"this_property": ["HSE06 single point with band energies (80 atoms, 5 k-points, bands at 1 k-point): 55 s on 32 vCPUs (AMD EPYC).", "r²SCAN single point with independent-particle optics (80 atoms, 20 k-points, 10-point k-mesh for the optics, 902 bands, k·p interpolation between the k-points): 5.0 min on 16 vCPUs (AMD EPYC).", "r²SCAN single point with independent-particle optics (80 atoms, 20 k-points, 1 k-point for the optics, 401 empty bands): 3.0 min on 16 vCPUs (AMD EPYC).", "Together these used 2.6 vCPU-hours."]}}